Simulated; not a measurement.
{"material": "amorphous SiO₂/largely crystalline HfO₂ with an oxide layer of Tm, at 3.6×10¹⁴ cations/cm²", "family": "thinner and thicker dipole layers between amorphous silica and largely crystalline hafnia", "design": {"dopant": "Tm", "codopant": null, "share": 50, "cations": 4}, "added_cations_1e14_per_cm2": {"Tm": 3.63}, "method": "Learned potentials made this structure. NEP89 quenched the two films, and PET-MAD relaxed them, and then, with every mass set to 25 u, melted the middle of the stack at 5000 K, held it at 3200 K for 4.5 ps, cooled it to 1400 K in 9 ps and then to 100 K, and relaxed it. r²SCAN in our DFT code at 500 eV (PAW, Γ point, dipole correction) then relaxed it for up to 12 steps, towards 0.12 eV/Å. Atoms tagged 0 stayed where the potentials put them, and those tagged 2 moved as one body. The undoped stacks' and crystalline oxides' values were calculated beforehand in our DFT code, with the same PAW files. A threshold shift is the vacuum step of a blank, which is the same stack with a layer of HfO₂, less this stack's. The learned potential is poor for open 4f shells, so it melted Lu in place of Tm, and only the DFT relaxation tells the two apart. There Tm is trivalent, with its 4f electrons held in the core, so their levels are left out of the gap. The blank's layer has as many cations as this one. What HSE06 adds to the blank is taken from a blank with eight. No cell was tested for whether bonds still join the silica to the hafnia.", "check_against_measurements": "At this dose the method failed its check. With La, Al and Y, mean shifts from the blank were 0.165 V off, where predicting no shift gives 0.166, though the three came out in the measured order. From the stack with no layer, which wasn't the check's zero, they were 0.05 V off. The measured values were interpolated or scaled from other doses, and the other elements and quantities are unchecked at this one. No measured shift was compared for Tm.", "limits": "There is no silicon channel, gate metal or fixed charge, and the layer was put at the interface by hand. The potentials have no explicit long-range electrostatics. PET-MAD's energies favour large dipoles more than r²SCAN's do, so it probably exaggerates differences between layers. The slab's free faces can set its gap. The melt's height is fixed by an assumed volume for each oxide, which the added thickness mostly repeats.", "note": "This is one small glass. Its step scatters from glass to glass by 0.6 to 1.2 V, depending on the layer, so only the mean of many is a prediction. A state's shares are as our DFT code divides it among the atoms, and another division would give other shares.", "caution": "Some of these results are doubtful; see the notes after them.", "zero_of_the_shifts": "The blank only adds HfO₂ to HfO₂, which should shift nothing, yet its vacuum step lies 0.21 ± 0.05 V from that of the stack with no layer, for an unknown cause. So the zero of these shifts is unsure by about that much, and those from the blank were mostly more negative than the measured ones. This layer's mean shift is negative from the blank and positive from the stack with no layer, so the calculation doesn't show which way it moves a threshold.", "threshold_shift_of_all_cells_V": {"mean": -0.012, "standard_error": 0.068, "cells": 128, "mean_from_the_stack_with_no_layer": 0.201}, "r2SCAN": {"vacuum_step_hafnia_less_silica_eV": -2.723, "slab_gap_eV": 3.332, "highest_filled_state_shares": {"Si": 0.02, "O": 0.96, "Hf": 0.02, "Tm": 0.01}, "lowest_empty_state_shares": {"Si": 0.0, "O": 0.39, "Hf": 0.61, "Tm": 0.0}, "threshold_shift_V": 1.145, "largest_force_left_eV_per_angstrom": 0.147, "dopants": {"Tm": {"effective_coordination_number": 5.41, "oxygen_bond_angstrom": 2.224, "share_of_its_oxygens_on_Si": 0.44, "share_of_its_oxygens_on_Hf": 0.69}}, "Si_O_Si_bridges": 43, "oxygens_on_one_Si": 10, "O_O_bonds": 0}, "structure_from_the_learned_potentials": {"cell_angstrom": [10.5, 10.5, 28.0], "elements": "Si O O O O Si O Si O O O O O O O O Si O O O O Si Si O Si Si Si Si O O O O O O O O O Si O O O Si Si O O O Si O Si Si Si Si O O Si O O O O O O O Si Si O O Si Si O Si O O O O O O O Hf O O O O O O Hf Hf Hf Hf Hf Hf Hf O O Hf Hf Hf Hf Hf Hf Hf Hf Hf Hf O O O O O Hf O O O Hf O O Hf O O O O O O O O O O O O O Hf O O Hf O O O O O Hf O O O O O O O Tm Tm Tm O Tm O O O", "tags": "0000011001100101111111111000100010000001101111100111010010010100111111102211121211121211122221211111122122122111212211122212221222112222111221121111111111", "positions_angstrom": [[9.438, 1.567, 7.423], [3.667, 6.087, 7.583], [10.252, 8.343, 5.803], [7.912, 2.169, 7.576], [0.241, 3.894, 8.704], [9.788, 9.356, 11.967], [1.983, 3.918, 13.065], [0.986, 3.529, 7.331], [6.335, 0.138, 7.338], [7.357, 4.733, 10.138], [4.506, 9.852, 13.771], [3.45, 8.221, 9.106], [4.907, 9.695, 5.446], [0.956, 1.985, 10.96], [9.073, 8.654, 8.302], [5.227, 4.688, 13.895], [1.906, 5.256, 12.08], [5.065, 3.693, 11.337], [1.467, 5.423, 10.479], [5.453, 7.995, 15.352], [9.722, 8.1, 10.912], [6.572, 6.139, 10.348], [4.269, 0.745, 12.964], [2.825, 0.61, 12.214], [0.002, 5.13, 9.769], [6.342, 1.71, 7.693], [2.511, 9.424, 8.516], [1.383, 8.343, 6.006], [8.458, 9.56, 12.908], [2.467, 2.821, 7.453], [5.47, 8.047, 7.386], [5.261, 2.635, 6.877], [7.76, 4.063, 12.707], [9.355, 0.16, 6.643], [1.267, 4.969, 6.657], [10.402, 2.577, 6.567], [9.43, 6.233, 9.043], [3.481, 10.419, 5.858], [10.253, 1.352, 8.817], [2.007, 10.324, 9.755], [5.29, 6.248, 9.396], [2.72, 5.62, 6.336], [4.95, 5.019, 12.313], [8.69, 2.436, 10.727], [5.941, 1.984, 9.281], [6.03, 6.147, 11.872], [2.306, 1.098, 10.76], [7.583, 8.795, 6.057], [6.082, 9.27, 6.522], [5.01, 2.228, 10.591], [5.376, 9.582, 15.111], [8.941, 7.673, 9.571], [2.229, 6.995, 5.572], [9.727, 0.102, 10.985], [9.071, 9.065, 6.714], [2.196, 9.582, 5.287], [0.509, 9.113, 12.96], [1.453, 8.596, 7.612], [3.56, 4.339, 5.67], [7.401, 7.482, 10.014], [3.37, 10.364, 7.498], [9.024, 8.581, 15.204], [4.518, 7.212, 8.395], [3.714, 2.834, 6.356], [6.852, 10.198, 14.863], [9.735, 4.676, 11.113], [8.393, 9.91, 14.489], [8.3, 3.94, 11.23], [0.788, 6.045, 12.963], [9.995, 1.544, 10.397], [3.466, 2.021, 10.108], [3.457, 1.497, 5.427], [0.264, 9.719, 20.686], [3.768, 1.945, 20.894], [9.039, 3.311, 14.979], [0.309, 8.109, 17.097], [5.575, 3.208, 18.974], [7.267, 0.473, 22.275], [5.553, 5.696, 18.771], [7.263, 9.719, 20.688], [3.846, 2.9, 17.042], [1.426, 6.114, 15.589], [1.996, 3.215, 18.993], [5.515, 6.88, 22.706], [7.242, 4.578, 18.434], [3.766, 0.471, 22.273], [8.975, 2.03, 16.494], [7.157, 9.746, 18.619], [2.11, 6.999, 17.207], [2.015, 8.31, 21.171], [9.016, 3.063, 21.19], [9.014, 4.437, 22.66], [2.017, 1.623, 22.71], [8.77, 7.169, 16.667], [5.516, 8.31, 21.17], [0.392, 9.662, 18.481], [1.691, 2.143, 17.267], [5.638, 1.781, 17.38], [5.449, 7.139, 17.183], [3.841, 4.481, 18.51], [3.83, 9.719, 18.52], [7.264, 5.729, 22.285], [3.765, 5.73, 22.284], [5.49, 8.444, 18.997], [9.014, 6.879, 22.706], [5.514, 9.684, 22.637], [7.058, 5.844, 16.654], [2.013, 4.437, 22.659], [5.516, 3.062, 21.191], [1.89, 5.668, 18.633], [9.226, 6.015, 15.055], [2.292, 0.363, 18.025], [0.265, 5.729, 22.283], [5.399, 0.53, 18.919], [3.763, 4.47, 20.705], [0.266, 0.473, 22.274], [9.046, 8.988, 19.015], [4.894, 10.48, 16.479], [9.089, 5.888, 18.297], [0.264, 4.471, 20.704], [5.515, 4.438, 22.659], [7.266, 4.472, 20.704], [2.027, 8.528, 19.071], [0.266, 1.948, 20.895], [9.018, 9.682, 22.638], [2.014, 6.879, 22.704], [3.858, 5.702, 16.89], [3.765, 7.193, 20.889], [0.264, 7.193, 20.887], [9.016, 8.308, 21.171], [7.542, 0.847, 17.497], [8.906, 3.38, 19.076], [2.017, 3.062, 21.19], [9.016, 1.622, 22.712], [7.265, 7.192, 20.888], [7.267, 1.947, 20.896], [1.695, 2.713, 15.395], [4.374, 1.885, 14.091], [0.083, 4.611, 18.684], [5.518, 1.622, 22.713], [2.016, 9.684, 22.639], [0.064, 3.506, 17.06], [7.23, 8.316, 17.244], [3.76, 9.718, 20.686], [7.07, 3.229, 16.789], [9.186, 0.679, 15.082], [3.499, 3.577, 14.674], [0.372, 4.349, 14.604], [0.304, 7.544, 14.274], [3.479, 5.71, 12.118], [7.432, 4.637, 14.661], [3.649, 8.257, 17.15], [10.438, 0.946, 17.58], [5.32, 1.101, 11.743]]}, "structure_after_r2SCAN": {"cell_angstrom": [10.5, 10.5, 28.0], "elements": "Si O O O O Si O Si O O O O O O O O Si O O O O Si Si O Si Si Si Si O O O O O O O O O Si O O O Si Si O O O Si O Si Si Si Si O O Si O O O O O O O Si Si O O Si Si O Si O O O O O O O Hf O O O O O O Hf Hf Hf Hf Hf Hf Hf O O Hf Hf Hf Hf Hf Hf Hf Hf Hf Hf O O O O O Hf O O O Hf O O Hf O O O O O O O O O O O O O Hf O O Hf O O O O O Hf O O O O O O O Tm Tm Tm O Tm O O O", "tags": "0000011001100101111111111000100010000001101111100111010010010100111111102211121211121211122221211111122122122111212211122212221222112222111221121111111111", "positions_angstrom": [[9.438, 1.567, 7.423], [3.667, 6.087, 7.583], [10.252, 8.343, 5.803], [7.912, 2.169, 7.576], [0.241, 3.894, 8.704], [9.77, 9.25, 11.935], [1.949, 3.876, 12.808], [0.986, 3.529, 7.331], [6.335, 0.138, 7.338], [7.34, 4.751, 10.005], [4.196, 9.568, 13.364], [3.45, 8.221, 9.106], [4.907, 9.695, 5.446], [0.894, 2.005, 10.926], [9.073, 8.654, 8.302], [4.965, 4.383, 13.679], [1.869, 5.28, 11.936], [4.945, 3.727, 11.11], [1.448, 5.482, 10.354], [4.958, 7.364, 14.804], [9.943, 8.14, 10.759], [6.592, 6.15, 10.369], [4.184, 0.649, 12.966], [2.719, 0.821, 12.276], [-0.014, 5.133, 9.718], [6.342, 1.71, 7.693], [2.511, 9.424, 8.516], [1.383, 8.343, 6.006], [8.289, 9.079, 12.629], [2.467, 2.821, 7.453], [5.47, 8.047, 7.386], [5.261, 2.635, 6.877], [7.708, 3.914, 12.487], [9.355, 0.16, 6.643], [1.267, 4.969, 6.657], [10.402, 2.577, 6.567], [9.43, 6.233, 9.043], [3.481, 10.419, 5.858], [10.253, 1.352, 8.817], [1.98, 10.29, 9.792], [5.326, 6.318, 9.419], [2.72, 5.62, 6.336], [4.809, 4.969, 12.166], [8.613, 2.374, 10.546], [5.927, 1.921, 9.286], [6.008, 6.04, 11.884], [2.24, 1.114, 10.745], [7.583, 8.795, 6.057], [6.082, 9.27, 6.522], [4.941, 2.201, 10.537], [4.986, 8.958, 14.637], [8.982, 7.676, 9.562], [2.229, 6.995, 5.572], [9.688, 0.149, 11.18], [9.071, 9.065, 6.714], [2.196, 9.582, 5.287], [0.335, 8.993, 13.088], [1.453, 8.596, 7.612], [3.56, 4.339, 5.67], [7.493, 7.475, 10.166], [3.37, 10.364, 7.498], [8.635, 8.254, 15.056], [4.518, 7.212, 8.395], [3.714, 2.834, 6.356], [6.448, 9.612, 14.452], [9.723, 4.58, 11.042], [8.018, 9.47, 14.175], [8.26, 3.876, 11.023], [0.681, 5.984, 12.771], [9.952, 1.495, 10.383], [3.424, 1.94, 10.033], [3.457, 1.497, 5.427], [-0.21, 9.043, 20.174], [3.294, 1.269, 20.382], [8.705, 2.928, 14.717], [-0.016, 7.53, 16.585], [5.142, 2.59, 18.468], [6.793, -0.203, 21.763], [5.047, 5.104, 18.304], [6.789, 9.043, 20.176], [3.34, 2.276, 16.676], [0.998, 5.434, 15.306], [1.532, 2.517, 18.529], [5.041, 6.204, 22.194], [6.746, 3.964, 17.988], [3.292, -0.205, 21.762], [8.526, 1.586, 16.151], [6.63, 9.22, 18.101], [1.693, 6.345, 16.862], [1.541, 7.634, 20.659], [8.542, 2.387, 20.678], [8.54, 3.761, 22.148], [1.543, 0.947, 22.198], [8.332, 6.73, 16.41], [5.042, 7.634, 20.658], [-0.052, 9.082, 17.964], [1.262, 1.537, 16.717], [5.14, 1.174, 16.65], [4.999, 6.541, 16.69], [3.397, 3.815, 18.069], [3.373, 9.118, 17.993], [6.791, 5.053, 21.773], [3.291, 5.054, 21.772], [5.011, 7.835, 18.517], [8.541, 6.203, 22.194], [5.04, 9.008, 22.125], [6.684, 5.332, 16.334], [1.539, 3.761, 22.147], [5.043, 2.386, 20.679], [1.499, 5.008, 18.272], [8.863, 5.676, 14.768], [1.811, -0.332, 17.37], [-0.209, 5.053, 21.772], [4.876, -0.032, 18.337], [3.29, 3.794, 20.193], [-0.208, -0.203, 21.762], [8.57, 8.3, 18.388], [4.475, 9.734, 16.048], [8.695, 5.315, 17.924], [-0.21, 3.795, 20.192], [5.041, 3.762, 22.147], [6.792, 3.796, 20.192], [1.566, 7.898, 18.584], [-0.208, 1.272, 20.383], [8.544, 9.006, 22.126], [1.54, 6.203, 22.192], [3.434, 4.976, 16.36], [3.292, 6.517, 20.377], [-0.21, 6.517, 20.375], [8.542, 7.632, 20.659], [7.049, 0.325, 17.02], [8.436, 2.733, 18.532], [1.543, 2.386, 20.678], [8.542, 0.946, 22.2], [6.791, 6.516, 20.376], [6.794, 1.271, 20.384], [1.359, 2.329, 14.908], [4.405, 1.522, 14.362], [-0.345, 4.002, 18.206], [5.044, 0.946, 22.201], [1.543, 9.008, 22.127], [-0.298, 2.879, 16.646], [6.659, 7.808, 16.725], [3.287, 9.042, 20.174], [6.567, 2.717, 16.288], [8.697, 0.334, 14.667], [3.209, 3.383, 14.554], [0.0, 3.966, 14.052], [-0.038, 7.268, 14.201], [3.415, 5.79, 11.997], [7.108, 4.232, 14.406], [3.208, 7.584, 16.674], [9.969, 0.36, 17.145], [5.227, 1.182, 11.811]]}, "notes_on_the_results": {"known_limit": "Where our DFT code holds a lanthanide's 4f shell in the core, it uses pslibrary's PAW files with an added f projector. That projector was set by agreement with VASP, so a repeat in VASP isn't wholly independent. "}, "run_times": ["melt and quench of 2 cells with the learned potential PET-MAD, 64 runs (154 atoms): 1,906 to 5,126 s each on 4 vCPUs (AMD EPYC, Intel Xeon).", "r²SCAN relaxation in our DFT code, 128 runs (154 atoms): 114 to 823 s each on 16 vCPUs (AMD EPYC, Intel Xeon).", "HSE06 single point in our DFT code, 4 runs (154 atoms): 477 to 564 s each on 16 vCPUs (AMD EPYC)."]}